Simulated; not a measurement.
{"formula": "HoNiSb", "space_group": "F-43m", "property": "the f ion's valence, multiplet and levels, and the gap that they leave", "method": {"name": "the Hubbard-I limit, starting from the crystal as relaxed in r²SCAN", "program": "Elk 10.2.4; Quantum ESPRESSO 7.5 for the free ion's tabulated level and orbital", "run_in": "PBEsol", "as_run": ["Hubbard-I limit, from all-electron PBEsol without spin in Elk, with Ho's 4f electrons held in its core. The model omits their mixing with the bands, and their crystal field. The count is changed on every Ho at once, so a dilute one's levels may differ."], "by_quantity": ["band gap: PBEsol with Hubbard-I f levels", "effective moment of the f ion: the free ion's multiplets, at 300 K", "position of the lowest empty 4f level, valence of the f ion: Hubbard-I limit"], "in_general": "All-electron PBEsol holds the f electrons in the core. Half an electron more or fewer gives the energy to gain or lose one. The free ion's multiplets are added, scaled to the lanthanides' measured spectra and ionisation energies (NIST). Mixing, crystal field and relaxation are left out. The loss energy is within 0.4 eV of EuO's and Ce₂O₃'s measured gaps, the gain energy 1 eV under Eu₂O₃'s (arXiv:1203.6771, cond-mat/0503667). Elk gives the crystal's levels, Quantum ESPRESSO the free ion's level and orbital, and TRIQS its multiplets. Our own scripts integrate the orbital's repulsion, add these up and choose the valence.", "caveats": ["The f level, and any gap that it sets, moves by about 0.3 eV with the size of the sphere in which the f electrons are held.", "Our PAW files hold the 4f electrons of Ho in the core, as those of a trivalent ion, so its 4f moments and levels are left out unless a method treats that shell by name."]}, "notes": ["Hubbard-I limit, from all-electron PBEsol without spin in Elk, with Ho's 4f electrons held in its core. The model omits their mixing with the bands, and their crystal field. The count is changed on every Ho at once, so a dilute one's levels may differ."], "structure": {"cell": {"a": 6.286}, "sites": [["Ho", "4a", 0, 0, 0], ["Ni", "4c", 0.25, 0.25, 0.25], ["Sb", "4b", 0.5, 0.5, 0.5]], "relaxed_in": "r²SCAN", "starting_structure": "a measured one from the Crystallography Open Database"}, "values": {"f_ion's_valence_in_the_Hubbard-I_limit": 3, "energy_to_lift_an_f_electron_into_the_empty_bands_in_the_Hubbard-I_limit_in_eV": 5.6, "energy_to_bring_an_electron_from_the_filled_bands_into_the_f_shell_in_the_Hubbard-I_limit_in_eV": 3.1, "gap_in_the_Hubbard-I_limit_where_it_is_zero_or_a_4f_level_sets_it_in_eV": "under 0.3", "PBEsol_gap_of_the_bands_other_than_f_at_the_valence_in_the_Hubbard-I_limit_in_eV": "under 0.3", "free_f_ion's_effective_moment_at_300_K_in_μB": 10.5}, "notes_on_the_results": {"notes": ["Ho is trivalent here, with ten 4f electrons. For each Ho, it would cost 5.6 eV to lift one into the empty bands and 3.1 eV to bring one in from the filled bands.", "With trivalent Ho, the other bands are metallic, or nearly so, in PBEsol, and the 4f levels lie those distances below and above the Fermi level.", "Before rounding, the two costs add up to 8.7 eV. Of that, +0.5 eV comes from Hund's rules and spin–orbit coupling. The other 8.2 eV is mostly the screened repulsion U between evenly spread 4f electrons, and partly the Fermi level's shift as the other bands fill or empty.", "The free ion's ground multiplet is ⁵I8, with g = 1.24 and a saturated moment of 9.9 μB, and the next lies 637 meV higher. Its effective moment at 300 K is 10.5 μB.", "Leaving the ion in an excited multiplet gives further strong peaks, which cost up to 3.0 eV more in photoemission (for the strongest peak), and up to 3.0 eV more in inverse photoemission.", "The words here may give a plain number for what is only a bound, is another crystal's or has no value. The values say which it is."]}, "run_times": {"this_calculation": ["Elk, PBEsol all-electron ground state with f electrons in the core, 3 runs (3 atoms): 26 to 30 s each on 4 vCPUs (AMD EPYC), summing to 85 s."]}}